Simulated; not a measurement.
{"formula": "MnTiO4", "space_group": "I-4m2", "property": "effective masses", "method": {"name": "r²SCAN+U without spin–orbit coupling or phonons, as the bare bands' conductivity masses, averaged over each edge's carriers at 300 K", "program": "The DFT code and BoltzTraP2 26.3.1", "known_error": "We have no test on magnets, whose masses depend strongly on the functional and the U."}, "notes": ["A carrier's mass is the harmonic mean over directions.", "The distance to the next band is the least at one k-point, among the states within 0.1 eV of the edge.", "A density-of-states mass is that of one band with both spins which would hold as many carriers.", "The moments are held in their order, which a real crystal may have lost at 300 K. Another order, even of nearly the same energy, can halve or double a heavy mass.", "These masses can depend strongly on the U, and with the same U two codes differed by a quarter in one of our tests. Real carriers in such a crystal may hop as small polarons, which are left out.", "Coordinates of k are in the reciprocal axes of the conventional cell.", "The remaining notes are on the crystal's structure and ground state.", "In our tests on oxides, the gap in r²SCAN with a U missed measured ones by 0.5 eV on average, and was about as often too wide as too narrow.", "r²SCAN+U can choose the wrong magnetic order, or give one to a crystal that really has none."], "caution": "Some of these results are doubtful; see the notes after them.", "structure": {"cell": {"a": 3.741, "c": 9.356}, "sites": [["Mn", "2a", 0, 0, 0], ["Ti", "2c", 0, 0.5, 0.25], ["O", "4e", 0, 0, 0.2013], ["O", "4f", 0, 0.5, 0.038]], "relaxed_in": "r²SCAN+U (U = 1.7 eV on Mn and 1.4 eV on Ti)", "starting_structure": "a calculated one from the Alexandria database"}, "values": {"electron_mass_mₑ": 0.33, "electron_masses_by_direction_mₑ": {"in the ab plane": 0.23, "along c": 2.9}, "electron_density_of_states_mass_mₑ": 0.32, "effective_density_of_conduction_states_at_300_K_per_cm3": 4.5e+18, "conduction_bottom_at": "zone-boundary point k = (0, 0, 1)", "distance_to_the_next_conduction_band_of_its_spin_eV": 1.12, "distance_to_the_conduction_bottom_of_the_other_spin_eV": 1.74, "hole_mass_mₑ": 2.5, "hole_masses_by_direction_mₑ": {"in the ab plane": 2.9, "along c": 2.0}, "hole_density_of_states_mass_mₑ": 2.8, "effective_density_of_valence_states_at_300_K_per_cm3": 1.1e+20, "valence_top_at": "zone-boundary point k = (0.5, 0.5, 0)", "distance_to_the_next_valence_band_of_its_spin_eV": 0.3, "distance_to_the_valence_top_of_the_other_spin_eV": 0.12}, "ground_state": {"method": "r²SCAN+U", "program": "dft", "energy_above_hull_meV_per_atom": 58, "magnetic_order": "ferromagnetic"}, "notes_on_the_results": {"notes": ["The gap of these bands, 0.69 eV, is well under HSE06's, 1.63, but HSE06 can overstate the gaps of such compounds, so either may be the nearer.", "The remaining notes are on the crystal's structure and ground state.", "Another structure of this formula, one from Alexandria in space group P2_1/c, lies 39 meV per atom below the crystal."]}, "run_times": {"this_property": ["r²SCAN+U single point with band energies, 2 runs (6 atoms, 576 k-points, spin-polarised): 18 s (bands at 89 k-points) and 21 s (bands at 113 k-points) on 4 vCPUs (Intel Xeon).", "r²SCAN+U single point with band energies, 4 runs (6 atoms, 576 k-points, spin-polarised): from 9 s (bands at 320 k-points) to 14 s (bands at 245 k-points) on 16 vCPUs, summing to 45 s.", "BoltzTraP2, band interpolation and Boltzmann transport (6 atoms, 6 bands, 693 irreducible k-points): 53 s on 4 vCPUs (AMD EPYC).", "Together these used 18 vCPU-minutes."]}}